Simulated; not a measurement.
{"material": "amorphous Al₀.₆Si₀.₄O₀.₆₈N₀.₆₈ on Si", "family": "amorphous insulators on silicon, germanium and other cubic channels", "design": {"channel": "Si", "host": "Al", "guest": "Si", "share": 0.4, "nitrogen": 0.5}, "what": "one cell of amorphous Al₀.₆Si₀.₄O₀.₆₈N₀.₆₈", "formula": "Al33N37O38Si22", "method": "Quenched from the melt with the learned potential PET-MAD, which also gave the vibrations, and relaxed with its cell in r²SCAN (our DFT code). The gap with vibrations is from one snapshot, so its difference from the gap at rest is noisy. A gap is at Γ. It passes over one filled level for every 20 anions, and up to as many empty ones that are spread over fewer than ten atoms. The optical permittivity is from r²SCAN in VASP.", "check_against_measurements": {"summary": "This method failed its check, against internal photoemission from one group on 12 channels and photoemission from seven groups on silicon. Between channels, a change in the insulator's conduction edge over the channel's valence edge was 0.68 eV off (root mean square), where 0.5 was allowed and predicting no change gives 0.70. A change of insulator was 0.69 eV off for electrons, against 0.64, and 0.87 for holes, against 0.92. Without silica, both were about twice as far off as predicting no change. Against internal photoemission, the conduction edges of insulators other than silica lay 0.5 eV too low on silicon, on average, and 0.5 eV too high on germanium. Barriers for holes were 0.7 eV too high on average, and Al₂O₃'s and HfO₂'s on silicon 0.9 to 2.3 eV too high. Nine of the alloy channels weren't compared, SiGe among them. The channel's gap, which the barrier for electrons subtracts, is unchecked, as are the density, the permittivity and the bonds.", "properties": {}}, "caveats": ["By our own rule, a cell is partly crystallised if its cations' strongest Bragg peak is over half a perfect crystal's. Glassy ones have 0.15 to 0.4 of it, and some lie between.", "The hybrid's gaps of these glasses can miss those of real films by about 2 eV either way. Silica's is 9.9 eV against a measured 8.9 (Afanas'ev and Stesmans, 2000)."], "quench_ps": 13.8, "partly_crystallised": false, "density_g_cm3": 2.497, "optical_permittivity_zz": 2.921, "gap_ev": {"r2scan": 3.507, "hse06": 4.377, "dielectric_dependent_pbe0": 5.918, "dielectric_dependent_pbe0_with_vibrations": 5.64}, "cations": {"Al": {"anions_around": 4.091, "median_bond_angstrom": 1.856}, "Si": {"anions_around": 4.0, "median_bond_angstrom": 1.694}}, "largest_force_left_ev_angstrom": 0.016, "structure_from_learned_potential": {"lattice_angstrom": [[12.063, 0.0, 0.0], [0.0, 12.063, 0.0], [0.0, 0.0, 12.063]], "sites_fractional": [["Al", 0.293, 0.7478, 0.2034], ["Al", 0.6563, 0.9851, 0.1142], ["Si", 0.4234, 0.1687, 0.7271], ["O", 0.4682, 0.5014, 0.9847], ["O", 0.4177, 0.2213, 0.2495], ["Al", 0.9677, 0.324, 0.1269], ["Al", 0.0614, 0.0809, 0.7698], ["Al", 0.1229, 0.5497, 0.8391], ["N", 0.1199, 0.9932, 0.6627], ["N", 0.1359, 0.1866, 0.8554], ["O", 0.7679, 0.9839, 0.844], ["Al", 0.5814, 0.992, 0.3252], ["O", 0.7682, 0.5139, 0.5978], ["O", 0.0816, 0.5453, 0.5532], ["O", 0.041, 0.1748, 0.1184], ["N", 0.6577, 0.6227, 0.4213], ["N", 0.012, 0.5562, 0.9403], ["Si", 0.3504, 0.9847, 0.0516], ["Si", 0.6383, 0.2581, 0.7787], ["N", 0.2996, 0.7753, 0.3484], ["Al", 0.6282, 0.7888, 0.4772], ["N", 0.5534, 0.1368, 0.7641], ["N", 0.6756, 0.9346, 0.4297], ["N", 0.066, 0.4292, 0.7584], ["O", 0.2766, 0.9405, 0.5121], ["Al", 0.6404, 0.0551, 0.849], ["O", 0.4631, 0.7121, 0.7152], ["O", 0.1054, 0.4159, 0.1583], ["O", 0.4377, 0.0132, 0.3583], ["Si", 0.306, 0.2329, 0.5781], ["N", 0.5422, 0.7708, 0.0136], ["O", 0.6879, 0.6907, 0.1701], ["O", 0.3099, 0.8853, 0.7231], ["Al", 0.0481, 0.394, 0.6127], ["O", 0.4126, 0.5749, 0.3765], ["O", 0.8157, 0.0709, 0.3114], ["Si", 0.9027, 0.1977, 0.5656], ["N", 0.2015, 0.6525, 0.7594], ["O", 0.9566, 0.5529, 0.3687], ["Al", 0.5691, 0.3628, 0.5648], ["Al", 0.8804, 0.5641, 0.2514], ["N", 0.8163, 0.272, 0.173], ["Si", 0.7967, 0.0178, 0.4414], ["Al", 0.1446, 0.3813, 0.0186], ["N", 0.2771, 0.214, 0.4427], ["N", 0.1858, 0.298, 0.6241], ["O", 0.7345, 0.1853, 0.8481], ["Al", 0.1892, 0.6195, 0.6166], ["Al", 0.0083, 0.0214, 0.5625], ["Al", 0.8474, 0.9743, 0.9751], ["N", 0.3372, 0.8554, 0.1078], ["Al", 0.5614, 0.7557, 0.165], ["Si", 0.6405, 0.8479, 0.9433], ["Al", 0.3655, 0.8945, 0.415], ["N", 0.6842, 0.4363, 0.0318], ["Al", 0.176, 0.319, 0.7783], ["N", 0.9314, 0.114, 0.683], ["O", 0.5865, 0.8942, 0.2085], ["Al", 0.1293, 0.2423, 0.4714], ["O", 0.791, 0.0502, 0.0968], ["O", 0.614, 0.8417, 0.8114], ["N", 0.9037, 0.3341, 0.6047], ["N", 0.9562, 0.0569, 0.9085], ["Si", 0.7892, 0.719, 0.0869], ["N", 0.6253, 0.1109, 0.2118], ["Al", 0.1826, 0.1467, 0.1385], ["N", 0.5678, 0.3552, 0.8538], ["Al", 0.3353, 0.5417, 0.8988], ["Al", 0.3658, 0.3241, 0.1446], ["O", 0.3931, 0.5031, 0.7649], ["Si", 0.7731, 0.1428, 0.2068], ["Al", 0.0248, 0.1789, 0.9656], ["N", 0.6283, 0.6216, 0.8374], ["N", 0.3224, 0.6398, 0.5562], ["N", 0.8181, 0.4366, 0.8067], ["Si", 0.3683, 0.689, 0.4343], ["O", 0.4453, 0.0685, 0.0996], ["N", 0.8957, 0.4667, 0.128], ["N", 0.2485, 0.2696, 0.068], ["O", 0.476, 0.7886, 0.4558], ["Al", 0.4349, 0.3653, 0.7767], ["O", 0.2168, 0.6421, 0.1476], ["N", 0.503, 0.2926, 0.0796], ["O", 0.5544, 0.4897, 0.2459], ["N", 0.7629, 0.8443, 0.0194], ["O", 0.1755, 0.5382, 0.3515], ["Si", 0.4363, 0.5471, 0.2496], ["Al", 0.2662, 0.1894, 0.9345], ["N", 0.437, 0.2947, 0.6302], ["N", 0.2236, 0.4494, 0.9117], ["Si", 0.9296, 0.5802, 0.0439], ["Si", 0.5593, 0.386, 0.9909], ["Si", 0.4004, 0.8058, 0.9897], ["O", 0.788, 0.1355, 0.5134], ["N", 0.3323, 0.1035, 0.6466], ["O", 0.3413, 0.4604, 0.2005], ["Si", 0.2576, 0.9774, 0.6396], ["Si", 0.6004, 0.7224, 0.7422], ["O", 0.615, 0.3947, 0.4302], ["O", 0.7523, 0.4772, 0.2689], ["O", 0.606, 0.9815, 0.9746], ["O", 0.2437, 0.0613, 0.0201], ["O", 0.2381, 0.0786, 0.2474], ["Si", 0.6421, 0.4997, 0.3517], ["N", 0.6791, 0.3168, 0.6591], ["Si", 0.7673, 0.4045, 0.1414], ["Si", 0.5093, 0.1758, 0.1564], ["Al", 0.3188, 0.7513, 0.7682], ["Al", 0.5199, 0.6343, 0.9386], ["O", 0.8041, 0.623, 0.9839], ["N", 0.9089, 0.6798, 0.1495], ["Si", 0.7964, 0.4, 0.6706], ["N", 0.3707, 0.6925, 0.9135], ["N", 0.9987, 0.3261, 0.9765], ["Al", 0.1929, 0.5191, 0.2121], ["O", 0.0663, 0.3743, 0.4477], ["Al", 0.9562, 0.4245, 0.8652], ["Al", 0.7294, 0.5196, 0.8947], ["Al", 0.3364, 0.1286, 0.3376], ["Al", 0.4293, 0.5846, 0.6473], ["N", 0.0127, 0.1546, 0.4857], ["N", 0.659, 0.7216, 0.6153], ["O", 0.4428, 0.6692, 0.1885], ["O", 0.9013, 0.9494, 0.4906], ["O", 0.5503, 0.5166, 0.5985], ["Al", 0.8496, 0.1002, 0.8024], ["N", 0.3533, 0.2475, 0.827], ["Si", 0.0686, 0.5062, 0.4207], ["O", 0.3963, 0.9304, 0.9325], ["Si", 0.6675, 0.5915, 0.5596]]}, "structure_after_r2scan": {"lattice_angstrom": [[12.343, -0.249, -0.059], [-0.249, 11.745, 0.097], [-0.059, 0.097, 12.09]], "sites_fractional": [["Al", 0.2991, 0.7449, 0.2057], ["Al", 0.6219, 0.0056, 0.11], ["Si", 0.4238, 0.1649, 0.7305], ["O", 0.4823, 0.4926, 0.9938], ["O", 0.4138, 0.2212, 0.2531], ["Al", 0.9703, 0.323, 0.1272], ["Al", 0.0572, 0.0788, 0.7691], ["Al", 0.1094, 0.5527, 0.8361], ["N", 0.1149, 0.9916, 0.6613], ["N", 0.1351, 0.1869, 0.8564], ["O", 0.7666, 0.9779, 0.8355], ["Al", 0.5784, 0.9917, 0.329], ["O", 0.7696, 0.521, 0.5981], ["O", 0.0832, 0.5572, 0.5498], ["O", 0.0475, 0.1693, 0.1163], ["N", 0.6599, 0.6284, 0.4219], ["N", 0.0061, 0.565, 0.9357], ["Si", 0.3584, 0.9837, 0.0497], ["Si", 0.6393, 0.2543, 0.7784], ["N", 0.3024, 0.7706, 0.3508], ["Al", 0.6261, 0.7888, 0.4759], ["N", 0.5528, 0.13, 0.7566], ["N", 0.6724, 0.935, 0.4309], ["N", 0.0505, 0.4343, 0.7538], ["O", 0.2742, 0.9434, 0.511], ["Al", 0.6365, 0.0342, 0.829], ["O", 0.4659, 0.7158, 0.7102], ["O", 0.1083, 0.4105, 0.1573], ["O", 0.4377, 0.0162, 0.3634], ["Si", 0.3043, 0.2429, 0.5861], ["N", 0.5404, 0.7666, 0.014], ["O", 0.6891, 0.6881, 0.1665], ["O", 0.3039, 0.8885, 0.7209], ["Al", 0.0372, 0.4009, 0.6084], ["O", 0.4162, 0.5674, 0.3812], ["O", 0.817, 0.0641, 0.3098], ["Si", 0.9021, 0.1986, 0.5641], ["N", 0.215, 0.6425, 0.7613], ["O", 0.966, 0.5618, 0.3636], ["Al", 0.5674, 0.3628, 0.5672], ["Al", 0.886, 0.57, 0.2492], ["N", 0.8238, 0.2689, 0.1768], ["Si", 0.7954, 0.0142, 0.4403], ["Al", 0.1459, 0.3776, 0.0176], ["N", 0.2746, 0.2216, 0.4503], ["N", 0.188, 0.3118, 0.6291], ["O", 0.7343, 0.1805, 0.8401], ["Al", 0.1987, 0.6097, 0.6172], ["Al", 0.0029, 0.0205, 0.5634], ["Al", 0.8338, 0.9755, 0.975], ["N", 0.3433, 0.8516, 0.1053], ["Al", 0.567, 0.753, 0.165], ["Si", 0.6405, 0.8421, 0.9428], ["Al", 0.3645, 0.8937, 0.4206], ["N", 0.6928, 0.427, 0.0349], ["Al", 0.1606, 0.3307, 0.7805], ["N", 0.9313, 0.1129, 0.6825], ["O", 0.5823, 0.896, 0.2086], ["Al", 0.1309, 0.2491, 0.4796], ["O", 0.7686, 0.0497, 0.0956], ["O", 0.6049, 0.8518, 0.8095], ["N", 0.8964, 0.3379, 0.6009], ["N", 0.9483, 0.0566, 0.9099], ["Si", 0.7879, 0.7169, 0.0824], ["N", 0.6238, 0.1199, 0.224], ["Al", 0.1853, 0.1436, 0.1405], ["N", 0.5774, 0.3542, 0.8573], ["Al", 0.3076, 0.556, 0.8618], ["Al", 0.369, 0.3253, 0.1387], ["O", 0.3996, 0.5016, 0.7657], ["Si", 0.7711, 0.1378, 0.208], ["Al", 0.0247, 0.1763, 0.9666], ["N", 0.6271, 0.6283, 0.8405], ["N", 0.327, 0.6316, 0.5574], ["N", 0.814, 0.4373, 0.8049], ["Si", 0.3713, 0.683, 0.4343], ["O", 0.4631, 0.0606, 0.1044], ["N", 0.902, 0.4682, 0.13], ["N", 0.2502, 0.2716, 0.0651], ["O", 0.4756, 0.7871, 0.4595], ["Al", 0.4422, 0.363, 0.7888], ["O", 0.2226, 0.6382, 0.1455], ["N", 0.5032, 0.2909, 0.0841], ["O", 0.5574, 0.4905, 0.2491], ["N", 0.7632, 0.8357, 0.0062], ["O", 0.181, 0.5369, 0.3514], ["Si", 0.4414, 0.5432, 0.2548], ["Al", 0.2664, 0.1896, 0.9325], ["N", 0.4368, 0.2981, 0.637], ["N", 0.2127, 0.4451, 0.8986], ["Si", 0.928, 0.5852, 0.0407], ["Si", 0.5667, 0.383, 0.9958], ["Si", 0.4045, 0.8033, 0.9891], ["O", 0.79, 0.1344, 0.5105], ["N", 0.3243, 0.1084, 0.6514], ["O", 0.3441, 0.457, 0.2048], ["Si", 0.2496, 0.9807, 0.6372], ["Si", 0.6005, 0.7276, 0.7411], ["O", 0.6163, 0.3946, 0.4328], ["O", 0.7564, 0.4796, 0.2706], ["O", 0.6082, 0.979, 0.9674], ["O", 0.2547, 0.0602, 0.0253], ["O", 0.2363, 0.0793, 0.2546], ["Si", 0.6474, 0.5018, 0.3517], ["N", 0.6758, 0.3172, 0.6579], ["Si", 0.7752, 0.4017, 0.144], ["Si", 0.5097, 0.181, 0.1702], ["Al", 0.3306, 0.7561, 0.7636], ["Al", 0.514, 0.6262, 0.9362], ["O", 0.8038, 0.6168, 0.9828], ["N", 0.908, 0.6872, 0.1435], ["Si", 0.7934, 0.4013, 0.6688], ["N", 0.3736, 0.6915, 0.9077], ["N", 0.9989, 0.3264, 0.9762], ["Al", 0.1994, 0.5126, 0.2135], ["O", 0.0634, 0.3797, 0.4524], ["Al", 0.9473, 0.4245, 0.8663], ["Al", 0.7244, 0.5152, 0.8923], ["Al", 0.3315, 0.131, 0.3478], ["Al", 0.4361, 0.5817, 0.6446], ["N", 0.0119, 0.1594, 0.4889], ["N", 0.6593, 0.7273, 0.6163], ["O", 0.4463, 0.6696, 0.1954], ["O", 0.896, 0.9454, 0.4918], ["O", 0.5541, 0.5182, 0.5989], ["Al", 0.8477, 0.1, 0.8004], ["N", 0.37, 0.2355, 0.8396], ["Si", 0.0726, 0.514, 0.4183], ["O", 0.4008, 0.9325, 0.9305], ["Si", 0.6705, 0.5959, 0.5604]]}, "run_times": ["r²SCAN and HSE06 on the channel's crystal in our DFT code (8 atoms): 26 s on 16 vCPUs (Intel Xeon).", "melt, quench and vibrations of the glass with PET-MAD, 6 runs (130 atoms): 3,363 to 4,250 s each on 4 vCPUs (AMD EPYC).", "r²SCAN relaxation of the glass in our DFT code, 6 runs (130 atoms): 141 to 482 s each on 16 vCPUs (AMD EPYC, Intel Xeon).", "levels of the glass in our DFT code, once with HSE06 and twice with dielectric-dependent PBE0, 6 runs (130 atoms): 267 to 592 s each on 16 vCPUs (Intel Xeon).", "melt and quench of the insulator on the channel with PET-MAD, 10 runs (247 atoms): 721 to 1,587 s each on 16 vCPUs (AMD EPYC, Intel Xeon).", "r²SCAN relaxation of the stack in our DFT code, 10 runs (247 atoms): 88 to 281 s each on 16 vCPUs (AMD EPYC, Intel Xeon)."]}